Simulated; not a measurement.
{"formula": "Rb2SnBr2Cl2", "space_group": "I4/mmm", "property": "electric field gradients and quadrupole couplings", "method": {"name": "r²SCAN+rVV10", "program": "dft", "known_error": "In our tests on 74 crystals, 83 quadrupole couplings of various elements lay typically 10% from the measured ones, and within 25% four times in five, though small ones can be far off."}, "notes": ["The gradients are for atoms at rest. Vzz is the tensor's principal value of largest size. A coupling is the size of eQVzz/h, for the isotope's tabulated quadrupole moment Q (Stone, IAEA, INDC(NDS)-0833, 2021).", "Spin–orbit coupling is left out, which can move the gradients at and beside Sn. In our tests it moved some heavy elements' by next to nothing, and Bi's in Bi₂Se₃ by over half.", "The remaining notes are on the crystal's structure and ground state.", "The gap of a halide in r²SCAN+rVV10 is typically 25 to 35% too narrow, by our tests.", "With spin–orbit coupling a gap in r²SCAN+rVV10 is usually too narrow, so it needn't be nearer the real one than the gap without."], "structure": {"cell": {"a": 5.456, "c": 17.214}, "sites": [["Rb", "4e", 0, 0, 0.3653], ["Sn", "2a", 0, 0, 0], ["Br", "4e", 0, 0, 0.1705], ["Cl", "4c", 0, 0.5, 0]], "relaxed_in": "r²SCAN+rVV10", "starting_structure": "a calculated one from the Open Quantum Materials Database"}, "values": {"sites": {"Rb": {"Vzz_1e21_V_per_m2": -1.36, "asymmetry": 0.0, "isotope": "87Rb", "quadrupole_coupling_size_MHz": 4.4, "highest_NQR_line_MHz": 2.2}, "Sn": {"Vzz_1e21_V_per_m2": -1.45, "asymmetry": 0.0}, "Br": {"Vzz_1e21_V_per_m2": 10.5, "asymmetry": 0.0, "isotope": "79Br", "quadrupole_coupling_size_MHz": 78.3, "highest_NQR_line_MHz": 39.1}, "Cl": {"Vzz_1e21_V_per_m2": 9.03, "asymmetry": 0.23, "Vzz_axis": "at right angles to c (towards a neighbouring Sn)", "isotope": "35Cl", "quadrupole_coupling_size_MHz": 17.8, "highest_NQR_line_MHz": 8.99}}}, "ground_state": {"method": "r²SCAN+rVV10", "program": "dft", "energy_above_hull_meV_per_atom": 54, "magnetic_order": "none"}, "notes_on_the_results": {"notes": ["By Löwdin's projections, Cl's p orbital along the axis of Vzz holds 1.68 electrons, and the two across it 1.93 each on average. These counts move charge from anions to cations, so they compare only between sites with like neighbours, and to about 0.03 electron. In our tests such counts followed large changes of a gradient, but not always those of about 10%."]}, "run_times": {"this_property": ["r²SCAN+rVV10 single point with electric field gradients (7 atoms, 147 k-points): 17 s on 4 vCPUs (Intel Xeon).", "r²SCAN+rVV10 single point (7 atoms, 147 k-points): 14 s on 4 vCPUs (Intel Xeon).", "Together these used 2.1 vCPU-minutes."]}}